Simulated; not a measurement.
{"formula": "PbTeO3", "space_group": "P4_1", "property": "point defect", "of": {"defect": "F on O's site", "site": ["O", "4a", 0.1215, 0.4773, 0.5976]}, "method": {"name": "r²SCAN supercell at one k-point, searched from several starting structures in PBEsol, corrected for its size, and set against HSE06's band edges", "program": "VASP 6.6.1, with our DFT code for the band edges and the permittivity, and pydefect 0.10.1 for the correction"}, "notes": ["Only the nearest neighbours are listed, so longer bonds may be left out. In such a compound of Pb, HSE06's gap may be too wide as well as too narrow, and the levels' depths err with it. The edges' error also passes into the formation energies of charged states, and of those with a shallow or localised carrier.", "The remaining notes are on the crystal's structure and ground state.", "The gap in r²SCAN is typically 20 to 30% too narrow, by our tests.", "With spin–orbit coupling a gap in r²SCAN is usually too narrow, so it needn't be nearer the real one than the gap without."], "structure": {"cell": {"a": 5.363, "c": 11.998}, "sites": [["Pb", "4a", 0.2442, 0.2441, 0], ["Te", "4a", 0.2497, 0.2562, 0.4913], ["O", "4a", 0.018, 0.6143, 0.3387], ["O", "4a", 0.0634, 0.8801, 0.9521], ["O", "4a", 0.1215, 0.4773, 0.5976]], "relaxed_in": "r²SCAN", "starting_structure": "a calculated one from the Materials Project"}, "values": {"host_band_gap_eV": 3.82, "stable_charges": [1, -1], "transition_levels": [{"charges": "+1/-1", "above_valence_band_eV": 2.97, "below_conduction_band_eV": 0.85}], "formation_energy_with_fermi_level_at_valence_band_top_eV": {"+1": -1.81, "-1": 4.13}, "formation_energy_with_fermi_level_in_mid_gap_eV": 0.1, "growth_for_these_energies": {"favours_the_defect": "most", "chemical_potentials_from_elements_at_0_K_eV": {"F": -3.33, "O": -1.69}, "in_equilibrium_with": ["solid Pb₂Te₃O₈ from the Materials Project", "solid PbF₂ from the Materials Project", "solid PbTe from the Materials Project"]}}, "ground_state": {"method": "r²SCAN", "program": "our DFT code", "energy_above_hull_meV_per_atom": 0, "magnetic_order": "none"}, "notes_on_the_results": {"notes": ["Charges from +1 to −1 were calculated, in a supercell of 80 atoms whose images lie 10.7 Å apart. There, at one mean-value k-point, away from Γ, VASP relaxed 13 defect structures with PBEsol, and then, with r²SCAN, the best at each charge that the defect held. A relaxation stops, often at its first step in the second functional, once it is predicted to gain under 4 meV more in the first or 8 meV in the second, and that gain is counted. One that runs out of steps may have up to 50 meV left. The size correction (after Kumagai and Oba) uses a static permittivity of 22 to 28 by axis. Of three sites it is on the one that is lowest at a charge of +1, by 0.09 and 0.76 eV in PBEsol. Its other charges were started only there, and on another site its levels may differ.", "Aligned by the mean electrostatic potential, HSE06's valence-band top lies 0.46 eV below r²SCAN's, and its conduction-band bottom 0.20 eV above r²SCAN's, whose gap is 3.16 eV with the supercell's settings. These values leave out spin–orbit coupling, which narrows the ground state's gap by 0.19 eV. Unless it is said below, a deep level stays put while those edges move, so its depth changes by that edge's shift.", "The level (+1/−1) takes more than one electron at once (negative U), and there the charge 0 lies 0.33 eV higher with its electron self-trapped (and its self-interaction taken out).", "At a charge of +1, it has 1 Te at 2.11 Å and 1 Pb at 2.62 Å, where O had 1 Te at 1.87 Å and 1 Pb at 2.45 Å. At a charge of −1, it has 1 Te at 2.26 Å, 2 Pb at 2.43 to 2.54 Å and 2 O at 2.65 Å, where O had 1 Te at 1.87 Å and 2 Pb at 2.45 to 2.73 Å (of which 1 Te is now 2.92 Å away), and lies 1.1 Å off the site.", "The following capture's numbers are only for information, and aren't settled, since one of its two states is never stable. At a charge of 0 the defect can capture a hole from the valence-band top, which frees 3.30 eV. The atoms then move, by 5.8 amu^½ Å in mass-weighted distance, and give 1.77 eV to phonons, so the emission peaks at 1.53 eV. Of that relaxation, 0.26 eV is the correction for the cell's size, mostly for the ions' polarisation beyond it. The motion and its forces are only those within the cell. By the forces that set off that motion, the phonons' mean energy is 38 meV, and so the Huang–Rhys factor is 47. That makes the band 0.61 eV wide at half its height in the cold, and 0.77 eV at 300 K. The two states' parabolas cross 0.33 eV up, which is the classical barrier to capture without light. Any error in HSE06's gap passes into these energies. This capture is at the level (+1/0), 3.30 eV above the valence-band top and 0.52 eV below the conduction-band bottom. That isn't among the levels above, since the state at a charge of 0 misses being stable by 0.33 eV where it comes nearest. In that state the electron traps itself. 38% of its orbital is on one Te, with 43% in all on three O nearby. The Te's 3 bonds to O, of 1.88 Å, lengthen by between 0.03 and 0.25 Å. At one O, the angle between its two bonds closes from 128° to 102°.", "With the Fermi level at the valence-band top, the formation energy is 1.49 eV at a charge of 0. By these runs that charge is never stable.", "F₂ and O₂ are taken as no richer than at 1000 K and 1 bar, and all else is at 0 K. With the Fermi level less than 1.81 eV above the valence-band top its energy is below zero, so it would form until it had pushed the Fermi level back."], "on_the_method": {"known_error": "Twenty donors' levels were 0.15 eV from measured ones on average, but the seven deeper than 0.1 eV were 0.4 off and the worst 1.4; formation energies were 0.5 eV off for Schottky and Frenkel pairs, nearly all in halides, and a like calculation of neutral oxygen vacancies was 0.8 eV off."}}, "run_times": {"this_property": ["Our DFT code, r²SCAN single point (20 atoms, 36 k-points): 16 s on 4 vCPUs (Intel Xeon 6975P-C).", "Our DFT code, HSE06 single point with band energies (20 atoms, 16 k-points, bands at 3 k-points): 86 s on 16 vCPUs (Intel Xeon).", "Our DFT code, r²SCAN single point with band energies (20 atoms, 64 k-points, bands at 4 k-points): 12 s on 4 vCPUs (AMD EPYC 9R45).", "Our DFT code, r²SCAN DFPT Γ-point phonons, permittivity and Born charges with their ground state (20 atoms, 36 k-points, further k-points of its own for the field's response): 4.5 min on 4 vCPUs (Intel Xeon Platinum 8375C).", "pydefect, finite-size charge corrections, 16 runs: 1 to 4 s each on 4 vCPUs (AMD EPYC), summing to 42 s.", "Its runs, timed or not, include those on the perfect crystal, and any on an element, but not those behind its hull of competing phases."]}}